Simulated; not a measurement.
{"formula": "Li3GaSiO5", "space_group": "Pna2_1", "property": "effective masses", "method": {"name": "r²SCAN without spin–orbit coupling or phonons, as the bare bands' conductivity masses, averaged over each edge's carriers at 300 K", "program": "The DFT code and BoltzTraP2 26.3.1", "known_error": "We have no test on bands as narrow as its holes', whose masses depend strongly on the functional, and whose real carriers often hop as small polarons, while in our tests the electrons' masses of 12 semiconductors were 8% off HSE06's."}, "notes": ["A carrier's mass is the harmonic mean over directions.", "The distance to the next band is the least at one k-point, among the states within 0.1 eV of the edge.", "Coordinates of k are in the reciprocal axes of the conventional cell.", "The remaining notes are on the crystal's structure and ground state.", "The gap in r²SCAN is typically 20 to 30% too narrow, by our tests."], "values": {"electron_mass_mₑ": 0.59, "electron_masses_by_direction_mₑ": {"along a": 0.53, "along c": 0.54, "along b": 0.74}, "electron_density_of_states_mass_mₑ": 0.58, "effective_density_of_conduction_states_at_300_K_per_cm3": 1.1e+19, "conduction_bottom_at": "Γ", "distance_to_the_next_conduction_band_eV": 0.21, "hole_mass_mₑ": 8.6, "hole_masses_by_direction_mₑ": {"along c": 5.3, "along a": 7.2, "along b": 44}, "hole_density_of_states_mass_mₑ": 16, "effective_density_of_valence_states_at_300_K_per_cm3": 1.5e+21, "valence_top_at": "near k = (0, 0, 0.47)", "distance_to_the_next_valence_band_eV": 0.0}, "structure": {"cell": {"a": 5.376, "b": 15.544, "c": 4.846}, "sites": [["Li", "4a", 0.1647, 0.0053, 0], ["Li", "4a", 0.167, 0.593, 0.0032], ["Li", "4a", 0.1776, 0.1952, 0.0035], ["Ga", "4a", 0.1684, 0.8009, 0.0049], ["Si", "4a", 0.1665, 0.4024, 0.9997], ["O", "4a", 0.119, 0.6015, 0.4017], ["O", "4a", 0.1597, 0.2034, 0.4076], ["O", "4a", 0.1821, 0.3949, 0.3427], ["O", "4a", 0.1838, 0.9859, 0.3994], ["O", "4a", 0.1867, 0.8132, 0.3876]], "relaxed_in": "r²SCAN", "starting_structure": "a calculated one from the Materials Project"}, "ground_state": {"method": "r²SCAN", "program": "dft", "energy_above_hull_meV_per_atom": 0, "magnetic_order": "none"}, "run_times": {"this_property": ["r²SCAN single point with band energies, 6 runs (40 atoms, 24 k-points): from 21 s (bands at 36 k-points) to 2.0 min (bands at 320 k-points) on 16 vCPUs (AMD EPYC), summing to 6.0 min.", "r²SCAN single point with band energies (40 atoms, 24 k-points, bands at 1 k-point): 20 s on 4 vCPUs (AMD EPYC).", "BoltzTraP2, band interpolation and Boltzmann transport (40 atoms, 10 bands, 430 irreducible k-points): 13 s on 4 vCPUs (AMD EPYC).", "Together these used 97 vCPU-minutes."]}}